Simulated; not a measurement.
{"formula": "Na2U2O7", "space_group": "C2/m", "property": "spin–orbit splittings at the band edges", "method": {"name": "r²SCAN with spin–orbit coupling", "program": "dft", "known_error": "In our tests on 11 semiconductors with no atom heavier than tellurium, r²SCAN's split-off energies were typically 5% under the measured ones (in Carrier and Wei, arXiv:cond-mat/0403409), while its gaps are usually too narrow, and its spin splittings have had only one test against measurement (Sakano et al., arXiv:1205.3005)."}, "notes": ["The bands, and so the gap, were made self-consistent with spin–orbit coupling, with no atom moved.", "The crystal has an inversion, which with time reversal keeps every level twofold, so no band's spins are split.", "Coordinates of k are in the reciprocal axes of the conventional cell.", "The remaining notes are on the crystal's structure and ground state.", "Where empty 5f levels set the gap, that in r²SCAN can be far narrower than a hybrid functional's, and we haven't tested it against measurement.", "With spin–orbit coupling a gap in r²SCAN is usually too narrow, so it needn't be nearer the real one than the gap without."], "caution": "Some of these results are doubtful; see the notes after them.", "values": {"r²SCAN_gap_without_the_coupling_eV": 2.02, "r²SCAN_gap_with_the_coupling_eV": 1.52, "valence_top_at": "Γ", "conduction_bottom_at": "zone-boundary point k = (1, 0, −0.5)", "valence_spin_splitting_meV": 0, "valence_spin_splitting_coefficient_α_eV_Å": 0, "conduction_spin_splitting_meV": 0, "conduction_spin_splitting_coefficient_α_eV_Å": 0}, "structure": {"cell": {"a": 12.806, "b": 7.805, "c": 6.902, "beta": 111.62}, "sites": [["Na", "2a", 0, 0, 0], ["Na", "2b", 0, 0.5, 0], ["Na", "4h", 0, 0.2455, 0.5], ["U", "4e", 0.25, 0.25, 0], ["U", "4i", 0.2593, 0, 0.5426], ["O", "4i", 0.1053, 0, 0.4488], ["O", "4i", 0.289, 0, 0.8986], ["O", "4i", 0.4148, 0, 0.6321], ["O", "8j", 0.0953, 0.2099, 0.89], ["O", "8j", 0.2431, 0.2958, 0.6811]], "relaxed_in": "r²SCAN", "starting_structure": "a calculated one from the Materials Project"}, "ground_state": {"method": "r²SCAN", "program": "dft", "energy_above_hull_meV_per_atom": 0, "magnetic_order": "none"}, "notes_on_the_results": {"notes": ["Without the coupling, the valence edge at Γ has three levels within 628 meV. With it, the second pair of levels there lies 367 meV lower than the first, and the third 784 meV lower. The closest fit to one threefold level has a split-off energy of 405 meV. That doesn't count as a value, since levels so far apart may be unrelated, and fit by chance.", "Without the coupling, the conduction edge at the zone-boundary point k = (1, 0, 0) has three levels within 184 meV. With it, the second pair of levels there lies 158 meV higher than the first, and the third 276 meV higher. The closest fit to one threefold level has a split-off energy of 178 meV. That doesn't count as a value, since they may be unrelated f levels of U."]}, "run_times": {"this_property": ["r²SCAN+SOC single point with band energies (22 atoms, 30 k-points, with a search for the band edges over many further k-points): 6.4 min on 16 vCPUs (AMD EPYC)."]}}